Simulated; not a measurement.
{"formula": "Y2RuAu", "space_group": "P4/mmm", "property": "relaxed structure and formation energy", "method": {"name": "r²SCAN", "program": "our DFT code", "known_error": "On alloys and other crystals with few anions or none in our tests, it missed measured formation enthalpies by 0.05 eV per atom and volumes by 1.5% on average. Its competing phases and elements may have used any of our builds. Put on one zero, their energies agreed within 0.13 meV per atom in nine of ten, but about one magnetic run in fifty ended in another state."}, "notes": ["A learned potential took the relaxation's first steps, and DFT finished it. No distortion of lower symmetry was looked for, except any that an order of spins or orbitals brings, so the crystal may be unstable against one.", "The values with spin–orbit coupling rest on a further run, with no atom moved. All the others leave it out. In our tests on six compounds, our DFT code and VASP differed by 0.01 eV per atom on average in the coupling's effect on the formation energy.", "The hull is built from a list of measured and predicted phases of these elements, in the same method. Most of those were relaxed by a learned potential and then loosely by DFT, which in a few left the potential's cell as it was.", "In our tests the cohesive energies of 22 transition metals missed by 0.4 eV per atom on average, and a compound carries its elements' errors in proportion.", "The states at the Fermi level are averaged over about 0.1 eV.", "The formation energy is relative to hcp Y (ferromagnetic in r²SCAN, unlike the real metal; the moments lower that metal by about 40 meV per Y atom), hcp Ru and fcc Au."], "values": {"formation_energy_eV_per_atom": -0.604, "energy_above_hull_meV_per_atom": 67, "cohesive_energy_eV_per_atom": 5.09, "band_gap_eV": 0.0, "states_at_fermi_level_per_eV_per_atom": 0.51, "unenhanced_sommerfeld_coefficient_mJ_per_K2_per_mol_of_atoms": 1.19, "density_g_per_cm3": 9.31, "volume_Å3_per_atom": 21.22, "magnetic_order": "none", "formation_energy_with_spin_orbit_eV_per_atom": -0.618, "band_gap_with_spin_orbit_eV": 0.0, "states_at_fermi_level_with_spin_orbit_per_eV_per_atom": 0.52, "dimensions_of_bonding": 3, "is_polar": false, "nearest_neighbours_Å": {"Y–Au": 3.02, "Y–Ru": 3.02}, "neighbours": {"Y": "4 Ru at 3.02 Å, 4 Au at 3.02 Å and 6 Y (4 at 3.48 and 2 at 3.51 Å)", "Ru": "8 Y at 3.02 Å, 4 Au at 3.48 Å and 2 Ru at 3.51 Å", "Au": "8 Y at 3.02 Å, 4 Ru at 3.48 Å and 2 Au at 3.51 Å"}, "lowest_mixture_of_other_formulas": [{"formula": "Y3Ru2Au", "space_group": "P4/mmm", "share_of_atoms": 0.75, "formation_energy_eV_per_atom": -0.554, "structure_is_from": "Alexandria"}, {"formula": "YAu", "space_group": "Cmcm", "share_of_atoms": 0.25, "formation_energy_eV_per_atom": -0.957, "structure_is_from": "the Materials Project"}], "energy_above_that_mixture_meV_per_atom": 50}, "structure": {"cell": {"a": 4.921, "c": 3.506}, "sites": [["Y", "2e", 0, 0.5, 0.5], ["Ru", "1a", 0, 0, 0], ["Au", "1c", 0.5, 0.5, 0]], "relaxed_in": "r²SCAN", "before_relaxation": {"source": "a calculated one from the Alexandria database", "space_group": "P4/mmm", "cell": {"a": 4.934, "c": 3.545}, "sites": [["Y", "2e", 0, 0.5, 0.5], ["Ru", "1a", 0, 0, 0], ["Au", "1c", 0.5, 0.5, 0]]}}, "notes_on_the_results": {"notes": ["The crystal lies 67 meV per atom above another structure of this formula, one from Alexandria in space group P4/mmm too but with its atoms arranged differently. That structure has a formation energy of −0.671 eV per atom and 21.3 Å³ per atom, and is listed with 4 atoms in its primitive cell. On its own mesh of k-points, that structure's gap is zero in r²SCAN.", "No lower state came from starting with parallel or opposed spins."]}, "run_times": {"relaxation_and_ground_state": ["The learned potential PET-MAD, first guess at the structure, which DFT may not use (4 atoms): 8 s on 4 vCPUs (AMD EPYC).", "Our DFT code, r²SCAN single point, 11 runs: from 6 s (4 atoms, 384 k-points, light settings) to 27 s (8 atoms, 192 k-points, spin-polarised, light settings) on 4 vCPUs (Intel Xeon), summing to 2.6 min.", "Our DFT code, r²SCAN relaxation (4 atoms, 432 k-points, 4 steps): 14 s on 4 vCPUs (Intel Xeon).", "Our DFT code, r²SCAN relaxation (4 atoms, 2,560 k-points, 5 steps): 25 s on 16 vCPUs (Intel Xeon).", "Our DFT code, r²SCAN single point with band energies (4 atoms, 504 k-points, bands at 249 k-points): 17 s on 4 vCPUs (Intel Xeon).", "Our DFT code, r²SCAN single point with density of states (4 atoms, 1,728 k-points): 25 s on 4 vCPUs (Intel Xeon).", "Our DFT code, r²SCAN+SOC single point with density of states (4 atoms, 1,728 k-points): 22 s on 16 vCPUs (Intel Xeon).", "Together these used 27 vCPU-minutes."]}}